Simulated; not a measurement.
{"formula": "CaW2Si2C", "space_group": "P4/mmm", "property": "orbital make-up of the electronic states", "method": {"name": "r²SCAN, with Löwdin's projections of the states", "program": "our DFT code", "known_error": "In our tests on 61 crystals, our DFT code and VASP agreed within 0.05 eV on a centre and 1 point on a share nine times in ten, but another choice of orbitals often changes a share by 10 to 60% of itself, and typically moves a centre by 0.1 eV, or by 0.3 for an early metal's d and 0.7 for a metal's p."}, "notes": ["Our DFT code projects the states on free atoms' orbitals, made orthogonal by Löwdin's method, and our own script averages over energy, so counts and shares are approximate.", "A shell's centre is the mean energy of the middle 80% of its filled states, over all its element's atoms, and its marks are the means around their 10% and 90% points. Its count includes its share of the bonds, so a formally empty shell has one too.", "Energies are from the Fermi level, and states are counted down to −17 eV. A shell may have gaps between its marks, so its centre is a mean and needn't be a level. Weight in a distant band can pull a mark far out, and the centre too.", "Densities of states are of both spins, and are converged to about 5%, except beside narrow peaks and in dips. Those at the Fermi level are averaged over about 0.1 eV, so beside a steep edge they take in its tail.", "The rest of the states lies in shells that aren't named, such as most elements' outer s, or in no orbital, as between the atoms. Most metals' empty p shells aren't projected on, so their neighbours' counts and shares take in part of that weight.", "The empty d shell of Ca is projected on for the shares, and not for the counts.", "The d shell of Ca is wide enough to take in part of the neighbours' states, so its weight at the Fermi level can be too high.", "These states are calculated without spin–orbit coupling, which would split W 5d."], "values": {"filled_shells": {"W 5d": {"electrons_per_atom": 5.1, "centre_eV": -3.4, "lower_mark_eV": -7.8, "upper_mark_eV": -0.8}, "Si 3p": {"electrons_per_atom": 3.1, "centre_eV": -3.73, "lower_mark_eV": -7.2, "upper_mark_eV": -1.4}, "C 2p": {"electrons_per_atom": 3.3, "centre_eV": -4.68, "lower_mark_eV": -6.8, "upper_mark_eV": -2.1}}, "states_at_the_fermi_level_per_eV_per_atom": 0.42, "mean_states_per_eV_per_atom_in_ranges_from_the_fermi_level": {"−1.5 to 0 eV": 0.45, "−0.3 to 0 eV": 0.34, "0 to 0.3 eV": 0.38, "0 to 1.5 eV": 0.49}, "shares_at_the_fermi_level_percent": {"W 5d": 58, "Si 3p": 20, "C 2p": 8, "Ca 3d": 7, "the rest": 7}, "states_at_the_fermi_level_per_eV_per_atom_of_its_element": {"Ca 3d": 0.17, "W 5d": 0.72, "Si 3p": 0.26, "C 2p": 0.2}}, "structure": {"cell": {"a": 4.185, "c": 5.438}, "sites": [["Ca", "1a", 0, 0, 0], ["W", "2e", 0, 0.5, 0.5], ["Si", "2h", 0.5, 0.5, 0.2194], ["C", "1b", 0, 0, 0.5]], "relaxed_in": "r²SCAN", "starting_structure": "a calculated one from the Alexandria database"}, "ground_state": {"method": "r²SCAN", "program": "our DFT code", "energy_above_hull_meV_per_atom": 87, "magnetic_order": "none"}, "notes_on_the_results": {"notes": ["Within 1.5 eV of the Fermi level the density of states, per eV and atom and averaged over about 0.1 eV, is highest (0.86) at +0.95 eV. It stays above half of that from +0.48 to +1.23 eV. Within 1.5 eV of the Fermi level it is lowest (0.26) at −0.40 eV."]}, "run_times": {"this_property": ["Our DFT code, r²SCAN single point with density of states, 2 runs (6 atoms, 567 k-points, 3,072-point k-mesh for the density of states): 33 to 40 s each on 4 vCPUs (Intel Xeon).", "Of these, the runs added for the analysis of the shells (methods run: r²SCAN) used 2.2 vCPU-minutes.", "Of these, the runs added for the analysis of the Fermi level (methods run: r²SCAN) used 2.7 vCPU-minutes.", "A calculation may also rest on runs that weren't added for it."]}}